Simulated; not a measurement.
{"formula": "CaIrSn2", "space_group": "Cmcm", "property": "pair of antisites", "of": {"defect": "Ca and Sn on each other's sites", "charge": 0}, "method": {"name": "r²SCAN supercell, relaxed in a fixed cell", "program": "dft", "known_error": "It wasn't checked against measurement; in our tests larger cells changed it by up to 0.52 eV, and may change it by more where the two atoms aren't neighbours or leave their sites."}, "notes": ["Two nearby atoms of unlike elements, from among Ca, Ir and Sn, were exchanged in a supercell of 48 atoms that repeats every 10.9 Å, and all atoms were relaxed in the fixed cell.", "The values leave out spin–orbit coupling."], "values": {"energy_to_exchange_two_nearby_atoms_eV": 2.18}, "structure": {"cell": {"a": 4.328, "b": 10.851, "c": 7.579}, "sites": [["Ca", "4c", 0, 0.0676, 0.25], ["Ir", "4c", 0, 0.7884, 0.25], ["Sn", "8f", 0, 0.3549, 0.0469]], "relaxed_in": "r²SCAN", "starting_structure": "a calculated one from the Materials Project"}, "ground_state": {"method": "r²SCAN", "program": "dft", "energy_above_hull_meV_per_atom": 0, "magnetic_order": "none"}, "notes_on_the_results": {"notes": ["The cheapest pair is Ca–Sn (3.23 Å), whose exchange takes 2.18 eV.", "The mean distance to the atoms that were nearest to each site goes from 3.20 to 3.11 Å with Sn on Ca's site (3 Ir, 3 Sn and 1 Ca, which end at 2.82 to 3.24 Å) and from 2.75 to 2.88 Å with Ca on Sn's site (3 Ir).", "A learned potential (PET-OMat) gave DFT its first guesses, and found no other low minimum by pushing the atoms around this pair, leaving aside any in which it goes back. Also relaxed: Ca–Sn (3.48 Å), 0.17 eV higher; Ca–Sn (3.52 Å), 0.21 eV higher; Ir–Sn (2.74 Å), 0.35 eV higher; Ir–Sn (2.75 Å), 0.46 eV higher. That comparison is only on the relaxation's coarser k-points. Further pairs were relaxed only with that potential, which puts Ca–Ir (3.03 Å) and Ca–Ir (3.23 Å) higher, though it can misrank them."]}, "run_times": {"this_property": ["The learned potential PET-OMat, relaxations of a supercell with an antisite pair (48 atoms, 7 defect positions): 26 s on 16 vCPUs (AMD EPYC).", "r²SCAN relaxation in a fixed cell, 5 runs (48 atoms, 16 k-points): from 31 s (5 steps) to 46 s (4 steps) on 16 vCPUs (AMD EPYC), summing to 3.2 min.", "r²SCAN relaxation in a fixed cell (48 atoms, 16 k-points, 5 steps): 6 s on one H100 GPU.", "r²SCAN single point, 7 runs: from 5 s (8 atoms, 96 k-points) to 7.2 min (48 atoms, 16 k-points, spin-polarised) on 4 vCPUs, summing to 26 min.", "r²SCAN single point, 3 runs (48 atoms, 16 k-points, spin-polarised): 5 to 6 s each on one H100 GPU, summing to 17 s.", "r²SCAN single point, 3 runs (48 atoms): from 62 s (16 k-points, spin-polarised) to 7.8 min (144 k-points) on 16 vCPUs (AMD EPYC), summing to 10 min.", "Together these used 5.4 vCPU-hours and 23 s of an H100.", "Its runs, timed or not, include those on the perfect crystal."]}}